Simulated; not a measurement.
{"series": "Ions by the loss of X from Ti(MeCp)X3, in the gas", "what_changes": "the ligand X", "about": "These values are gathered from the members' own records, and the series may have further members that aren't given here. A pair of members is compared in the methods that have both. The methods disagree on it if two put it in opposite orders, each by more than any stated margin, and it's otherwise too close to tell if one is within that margin. Signs are counted likewise. A percentage is null where the mean size is within the margin. Agreement between methods doesn't show that they're right.", "quantities": [{"quantity": "the threshold at 0 K of dissociative attachment, with the electron on what is lost, in eV", "methods_and_checks": ["A threshold is the least energy that an electron has to bring for the parts at rest, with no barrier or resonance calculated, and a negative one means that the step gives out energy. Single points in PySCF, in a triple-zeta basis with diffuse functions (quadruple zeta for CCSD(T)), on ωB97X-D3(BJ) structures, with a shared spin–orbit shift and, unless the value is vertical, zero-point energy. A member may never have been made. Each ion has the lowest form that any start reached. Other isomers weren't searched for, and may lie lower. Thresholds of attachment aren't checked against measurements."], "members": [{"member": "e⁻ + Ti(MeCp)H3 → Ti(MeCp)H2 + H⁻ (X = H)", "ωB97M-V": 1.55, "PBE0-D3(BJ)": 1.7, "r²SCAN-D4": 1.84, "B2GP-PLYP-D3(BJ)": 1.93, "CCSD(T)": 1.79}, {"member": "e⁻ + Ti(MeCp)F3 → Ti(MeCp)F2 + F⁻ (X = F)", "ωB97M-V": 1.88, "PBE0-D3(BJ)": 2.0, "r²SCAN-D4": 2.37, "B2GP-PLYP-D3(BJ)": 2.07}, {"member": "e⁻ + Ti(MeCp)Cl3 → Ti(MeCp)Cl2 + Cl⁻ (X = Cl)", "ωB97M-V": -0.15, "PBE0-D3(BJ)": 0.07, "r²SCAN-D4": 0.32, "B2GP-PLYP-D3(BJ)": 0.38}, {"member": "e⁻ + Ti(MeCp)Br3 → Ti(MeCp)Br2 + Br⁻ (X = Br)", "ωB97M-V": -0.55, "PBE0-D3(BJ)": -0.3, "r²SCAN-D4": -0.08, "B2GP-PLYP-D3(BJ)": 0.13}, {"member": "e⁻ + Ti(MeCp)I3 → Ti(MeCp)I2 + I⁻ (X = I)", "note": "ωB97M-V lies 0.31 eV outside the other functionals' range for this value, so the main value is unsure. In smaller compounds of transition metals where it did so, CCSD(T) usually lay towards the others.", "ωB97M-V": -1.01, "PBE0-D3(BJ)": -0.7, "r²SCAN-D4": -0.56, "B2GP-PLYP-D3(BJ)": -0.1}], "agreement": {"margin": 0.05, "all methods": {"on_each_member's_sign": {"agree": 3, "disagree": 2}, "on_each_pair's_order": {"agree": 10, "disagree": 0}}, "PBE0-D3(BJ) against ωB97M-V": {"on_each_member's_sign": {"agree": 4, "disagree": 1}, "on_each_pair's_order": {"agree": 10, "disagree": 0}, "mean_difference": 0.21, "mean_absolute_difference_as_percent_of_the_mean_size": 20.4, "mean_absolute_difference_in_changes_between_members_as_percent_of_their_mean_size": 6.1}, "r²SCAN-D4 against ωB97M-V": {"on_each_member's_sign": {"agree": 4, "disagree": 1}, "on_each_pair's_order": {"agree": 10, "disagree": 0}, "mean_difference": 0.434, "mean_absolute_difference_as_percent_of_the_mean_size": 42.2, "mean_absolute_difference_in_changes_between_members_as_percent_of_their_mean_size": 5.3}, "B2GP-PLYP-D3(BJ) against ωB97M-V": {"on_each_member's_sign": {"agree": 3, "disagree": 2}, "on_each_pair's_order": {"agree": 10, "disagree": 0}, "mean_difference": 0.538, "mean_absolute_difference_as_percent_of_the_mean_size": 52.3, "mean_absolute_difference_in_changes_between_members_as_percent_of_their_mean_size": 22.1}}}, {"quantity": "the threshold at 0 K of dissociative ionisation, in eV", "methods_and_checks": ["A threshold is the least energy that an electron has to bring for the parts at rest, with no barrier or resonance calculated, and a negative one means that the step gives out energy. Single points in PySCF, in a triple-zeta basis with diffuse functions (quadruple zeta for CCSD(T)), on ωB97X-D3(BJ) structures, with a shared spin–orbit shift and, unless the value is vertical, zero-point energy. A member may never have been made. Each ion has the lowest form that any start reached. Other isomers weren't searched for, and may lie lower. The check that follows covers only the members that are marked as within it. On 16 measured thresholds of dissociative ionisation (of halomethanes, three hydrides and three carbonyls), ωB97M-V is off by a mean of 0.25 eV (2.1%), which passes the limit of 3% that was set beforehand, as do its trends."], "members": [{"member": "e⁻ + Ti(MeCp)H3 → Ti(MeCp)H2⁺ (rearranged) + H + 2 e⁻ (X = H)", "note": "Ti(MeCp)H2⁺ has 1 new H–H contact at a bonding distance (0.78 Å). So this value isn't comparable with an intact ion's. ωB97M-V is 0.35 eV from CCSD(T) for this value, so the main value is unsure.", "ωB97M-V": 8.62, "PBE0-D3(BJ)": 8.46, "r²SCAN-D4": 8.76, "B2GP-PLYP-D3(BJ)": 8.73, "CCSD(T)": 8.98}, {"member": "e⁻ + Ti(MeCp)F3 → Ti(MeCp)F2⁺ + F + 2 e⁻ (X = F)", "ωB97M-V": 12.88, "PBE0-D3(BJ)": 12.76, "r²SCAN-D4": 13.0, "B2GP-PLYP-D3(BJ)": 12.87}, {"member": "e⁻ + Ti(MeCp)Cl3 → Ti(MeCp)Cl2⁺ + Cl + 2 e⁻ (X = Cl)", "ωB97M-V": 11.18, "PBE0-D3(BJ)": 11.15, "r²SCAN-D4": 11.26, "B2GP-PLYP-D3(BJ)": 11.22}, {"member": "e⁻ + Ti(MeCp)Br3 → Ti(MeCp)Br2⁺ + Br + 2 e⁻ (X = Br)", "ωB97M-V": 10.39, "PBE0-D3(BJ)": 10.45, "r²SCAN-D4": 10.54, "B2GP-PLYP-D3(BJ)": 10.54}, {"member": "e⁻ + Ti(MeCp)I3 → Ti(MeCp)I2⁺ + I + 2 e⁻ (X = I)", "ωB97M-V": 9.55, "PBE0-D3(BJ)": 9.64, "r²SCAN-D4": 9.61, "B2GP-PLYP-D3(BJ)": 9.75}], "agreement": {"margin": 0.05, "all methods": {"on_each_member's_sign": {"agree": 5, "disagree": 0}, "on_each_pair's_order": {"agree": 10, "disagree": 0}}, "PBE0-D3(BJ) against ωB97M-V": {"on_each_member's_sign": {"agree": 5, "disagree": 0}, "on_each_pair's_order": {"agree": 10, "disagree": 0}, "mean_difference": -0.032, "mean_absolute_difference_as_percent_of_the_mean_size": 0.9, "mean_absolute_difference_in_changes_between_members_as_percent_of_their_mean_size": 6.7}, "r²SCAN-D4 against ωB97M-V": {"on_each_member's_sign": {"agree": 5, "disagree": 0}, "on_each_pair's_order": {"agree": 10, "disagree": 0}, "mean_difference": 0.11, "mean_absolute_difference_as_percent_of_the_mean_size": 1.0, "mean_absolute_difference_in_changes_between_members_as_percent_of_their_mean_size": 2.4}, "B2GP-PLYP-D3(BJ) against ωB97M-V": {"on_each_member's_sign": {"agree": 5, "disagree": 0}, "on_each_pair's_order": {"agree": 10, "disagree": 0}, "mean_difference": 0.098, "mean_absolute_difference_as_percent_of_the_mean_size": 1.0, "mean_absolute_difference_in_changes_between_members_as_percent_of_their_mean_size": 5.2}}}, {"quantity": "the threshold at 0 K of dissociative attachment, with the electron on what remains, in eV", "methods_and_checks": ["A threshold is the least energy that an electron has to bring for the parts at rest, with no barrier or resonance calculated, and a negative one means that the step gives out energy. Single points in PySCF, in a triple-zeta basis with diffuse functions (quadruple zeta for CCSD(T)), on ωB97X-D3(BJ) structures, with a shared spin–orbit shift and, unless the value is vertical, zero-point energy. A member may never have been made. Each ion has the lowest form that any start reached. Other isomers weren't searched for, and may lie lower. Thresholds of attachment aren't checked against measurements."], "members": [{"member": "e⁻ + Ti(MeCp)H3 → Ti(MeCp)H2⁻ + H (X = H)", "note": "ωB97M-V is 0.35 eV from CCSD(T) for this value, so the main value is unsure.", "ωB97M-V": 1.36, "PBE0-D3(BJ)": 1.37, "r²SCAN-D4": 1.57, "B2GP-PLYP-D3(BJ)": 1.67, "CCSD(T)": 1.71}, {"member": "e⁻ + Ti(MeCp)F3 → Ti(MeCp)F2⁻ + F (X = F)", "note": "The singlet of Ti(MeCp)F2⁻ lies too close to its triplet to be sure of its spin.", "ωB97M-V": 4.63, "PBE0-D3(BJ)": 4.67, "r²SCAN-D4": 5.14, "B2GP-PLYP-D3(BJ)": 4.97}, {"member": "e⁻ + Ti(MeCp)Cl3 → Ti(MeCp)Cl2⁻ + Cl (X = Cl)", "ωB97M-V": 1.92, "PBE0-D3(BJ)": 2.2, "r²SCAN-D4": 2.58, "B2GP-PLYP-D3(BJ)": 2.62}, {"member": "e⁻ + Ti(MeCp)Br3 → Ti(MeCp)Br2⁻ + Br (X = Br)", "note": "ωB97M-V lies 0.42 eV outside the other functionals' range for this value, so the main value is unsure. In smaller compounds of transition metals where it did so, CCSD(T) usually lay towards the others.", "ωB97M-V": 0.96, "PBE0-D3(BJ)": 1.38, "r²SCAN-D4": 1.77, "B2GP-PLYP-D3(BJ)": 1.92}, {"member": "e⁻ + Ti(MeCp)I3 → Ti(MeCp)I2⁻ + I (X = I)", "note": "ωB97M-V lies 0.54 eV outside the other functionals' range for this value, so the main value is unsure. In smaller compounds of transition metals where it did so, CCSD(T) usually lay towards the others.", "ωB97M-V": -0.12, "PBE0-D3(BJ)": 0.42, "r²SCAN-D4": 0.7, "B2GP-PLYP-D3(BJ)": 1.14}], "agreement": {"margin": 0.05, "all methods": {"on_each_member's_sign": {"agree": 4, "disagree": 1}, "on_each_pair's_order": {"agree": 9, "disagree": 1}}, "PBE0-D3(BJ) against ωB97M-V": {"on_each_member's_sign": {"agree": 4, "disagree": 1}, "on_each_pair's_order": {"agree": 9, "disagree": 0, "too_close_to_tell": 1}, "mean_difference": 0.258, "mean_absolute_difference_as_percent_of_the_mean_size": 14.3, "mean_absolute_difference_in_changes_between_members_as_percent_of_their_mean_size": 13.8}, "r²SCAN-D4 against ωB97M-V": {"on_each_member's_sign": {"agree": 4, "disagree": 1}, "on_each_pair's_order": {"agree": 9, "disagree": 1}, "mean_difference": 0.602, "mean_absolute_difference_as_percent_of_the_mean_size": 33.5, "mean_absolute_difference_in_changes_between_members_as_percent_of_their_mean_size": 14.5}, "B2GP-PLYP-D3(BJ) against ωB97M-V": {"on_each_member's_sign": {"agree": 4, "disagree": 1}, "on_each_pair's_order": {"agree": 9, "disagree": 1}, "mean_difference": 0.714, "mean_absolute_difference_as_percent_of_the_mean_size": 39.7, "mean_absolute_difference_in_changes_between_members_as_percent_of_their_mean_size": 24.1}}}]}